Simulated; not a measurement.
{"formula": "AuGaS2", "space_group": "Cc", "property": "point defect", "of": {"defect": "Fe on Ga's site"}, "method": {"name": "HSE06 supercell at one k-point, with the atoms held where r²SCAN left them after a search in PBEsol, and corrected for its size", "program": "VASP 6.6.1, with our DFT code for the band gap and the permittivities, and pydefect 0.10.1 for the correction", "known_error": "Twelve levels of V to Ni in five semiconductors, none an oxide or halide, lay 0.2 eV too near the valence band on average and up to 0.75."}, "notes": ["Charges from +1 to −3 were calculated, in a supercell of 48 atoms whose images lie 10.6 Å apart. There, at one mean-value k-point, away from Γ, VASP relaxed 27 defect structures with PBEsol, and then, with r²SCAN, the best at each charge that the defect held. A relaxation stops, often at its first step in the second functional, once it is predicted to gain under 4 meV more in the first or 8 meV in the second, and that gain is counted. One that runs out of steps may have up to 50 meV left. The size correction (after Kumagai and Oba) uses a static permittivity of 8.5 to 10.8 by axis.", "Where Fe has a partly filled d or f shell, its levels are less sure, since its structures and spins come from semilocal functionals, and a hybrid too can misplace such a shell.", "Only the nearest neighbours are listed, so longer bonds may be left out.", "The remaining notes are on the crystal's structure and ground state.", "The gap in r²SCAN is typically 20 to 30% too narrow, by our tests.", "With spin–orbit coupling a gap in r²SCAN is usually too narrow, so it needn't be nearer the real one than the gap without."], "caution": "The crystal's structure or ground state is in some doubt; see the notes after the results.", "values": {"host_band_gap_eV": 2.15, "stable_charges": [0, -1], "transition_levels": [{"charges": "0/-1", "above_valence_band_eV": 0.43, "below_conduction_band_eV": 1.71}]}, "structure": {"cell": {"a": 8.648, "b": 8.611, "c": 6.265, "beta": 131.18}, "sites": [["Au", "4a", 0, 0.0125, 0], ["Ga", "4a", 0.0865, 0.3797, 0.4597], ["S", "4a", 0.1691, 0.38, 0.1793], ["S", "4a", 0.2568, 0.1706, 0.7707]], "relaxed_in": "r²SCAN", "starting_structure": "a calculated one from the Alexandria database"}, "ground_state": {"method": "r²SCAN", "program": "our DFT code", "energy_above_hull_meV_per_atom": 34, "magnetic_order": "none"}, "notes_on_the_results": {"notes": ["VASP then ran HSE06 on three of the defect's structures and on the perfect cell, with the atoms held. Those are the states that were stable in r²SCAN or might become so, with any other spin that lay lowest in PBEsol but that neither of the two could hold, and the hybrid hasn't tested any other charge. The valence-band top is the perfect cell's highest level, moved by r²SCAN's step from its k-point to the true top, and the gap of 2.1 eV is HSE06's by our DFT code. These values leave out spin–orbit coupling, which narrows the ground state's gap by 0.15 eV.", "As the Fermi level rises through the gap, the defect's charge goes from 0 to −1. (0/−1) lies 0.43 eV above the valence-band top and 1.71 eV below the conduction-band bottom. No positive state was found to be stable in the gap.", "Counting from the valence-band top, the study from r²SCAN's energies, in the same gap, has (0/−1) at 0.77 eV.", "At a charge of −1, with four unpaired electrons and 94% of the atoms' spin on one Fe, it has 4 S at 2.31 to 2.34 Å, where Ga had 4 S at 2.29 to 2.33 Å. At a charge of 0, with five unpaired electrons and 84% of the atoms' spin on one Fe, it has 4 S at 2.29 to 2.33 Å, where Ga had 4 S at 2.29 to 2.33 Å.", "The remaining notes are on the crystal's structure and ground state.", "Learned potentials relaxed some other structures of this formula and put them higher, and DFT didn't calculate them, so one may still be lower."]}, "run_times": {"this_property": ["Our DFT code, r²SCAN single point (8 atoms, 60 k-points): 22 s on 4 vCPUs (Intel Xeon).", "Our DFT code, HSE06 single point with band energies (8 atoms, 60 k-points, bands at 4 k-points): 75 s on 16 vCPUs (Intel Xeon).", "Our DFT code, r²SCAN single point with band energies (8 atoms, 5×5×5 k-mesh, bands at 4 k-points): 6 s on 4 vCPUs (AMD EPYC).", "Our DFT code, r²SCAN DFPT Γ-point phonons, permittivity and Born charges with their ground state (8 atoms, 100 k-points, further k-points of its own for the field's response): 90 s on 16 vCPUs (Intel Xeon).", "pydefect, finite-size charge corrections, 28 runs: 1 to 3 s each on 4 vCPUs, summing to 56 s.", "Its runs, timed or not, include those on the perfect crystal, and the semilocal search for the defect's structures."]}}